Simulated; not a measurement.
{"material": "amorphous Sb₄₁Te₃₂Se₂₇", "family": "selector and phase-change alloys", "design": {"base": "Sb", "second": "Te", "second_percent": 32, "third": "Se", "third_percent": 27, "fourth": null, "fourth_percent": 0}, "nominal_atomic_percent": {"Sb": 41.0, "Se": 27.0, "Te": 32.0}, "method": "One cell of this glass, which learned potentials quenched from the melt and DFT then relaxed. One cell's values scatter about the glass's. The melts were cooled under a load, which was chosen to bring six trial glasses near their measured densities. So fast a quench leaves more disorder than a real glass has, and the composition may really crystallise or unmix. VASP then calculated the cells in r²SCAN+rVV10 at one k-point, without spin. A cell counts as relaxed if no force is over 0.15 eV/Å. A learned potential proposes how the ions follow a strain or a field, and directions in which it slides are pinned. That can leave one cell's modulus a fifth too high. The moduli are Voigt's averages, an upper bound. Neighbours are counted within 0.4 Å of the sum of their covalent radii but not across four-membered rings, and their means are over the atoms. The mean bond length averages each kind of bond's median. The formation energy is from the elements' crystals and molecules, whose runs had their own cutoff and k-meshes, with no correction. The electrons' responses are plain r²SCAN's. The spectrum is of independent electrons on a finer mesh, with the empty bands raised by HSE06's shift. Tauc's line is fitted where α is 100,000 to 400,000 per cm. The index is at 1550 nm, from that spectrum alone. The index leaves out the defects' absorption, below the Tauc gap or under 0.25 eV in r²SCAN. A nearly gapless cell's index can be a fifth from the others'.", "check_against_measurements": {"summary": "Against measurements on chalcogenide films and glasses, this method's mean error, and its root-mean-square error in a change, were: density 3% low and 4% (32 cases, and 1 with no value); Young's modulus 14% low and 20% (32 cases); index 7% high and 11% (18 cases); dielectric constant κ 4% high and 24% (8 cases, and 2 with no value); Tauc gap 22% low and 29% (27 cases). Over amorphous materials of all sorts, they were 1% high and 2% for 50 bond lengths, and 1% high and 13% for 53 coordination numbers. Between like materials the Tauc gap did no better than predicting no change. There were too few cases to judge dielectric constant κ. No formation energy or thermal conductivity was compared.", "properties": {"density": {"bar": "met", "least_change_taken_as_resolved": "10%"}, "Young's modulus": {"bar": "missed, with an error in a change of 20%, against a bar of 13% and 44% for predicting no change", "least_change_taken_as_resolved": "22%"}, "refractive index": {"bar": "missed, with an error in a change of 11%, against a bar of 3.5% and 22% for predicting no change", "least_change_taken_as_resolved": "13%"}, "mean bond length": {"bar": "missed, with an error in a change of 2.7% among films, against a bar of 2% and 22% for predicting no change", "least_change_taken_as_resolved": "4%"}, "mean coordination number": {"bar": "missed, with an error in a change of 13% (15% among films), against a bar of 10% and 69% for predicting no change", "least_change_taken_as_resolved": "17%"}}, "failed": {"Tauc gap, between like materials": "an error in a change of 29%, against a bar of 9% and 24% for predicting no change"}}, "atoms_in_the_cell": {"Sb": 40, "Se": 26, "Te": 31}, "density_g_per_cm3": 5.611, "youngs_modulus_gpa": 15.356, "mean_coordination": 2.639, "mean_bond_length_angstrom": 2.799, "formation_energy_ev_per_atom": -0.094, "refractive_index": 4.193, "tauc_gap_ev": 0.991, "bulk_modulus_gpa": 15.763, "shear_modulus_gpa": 5.74, "electronic_dielectric_constant": 15.254, "hse06_gap_between_levels_at_gamma_ev": 1.018, "failures": [], "structure_from_the_learned_potential": {"cubic_cell_side_angstrom": 14.563, "positions_angstrom": {"Sb": [[6.014, 2.858, 5.928], [12.641, 0.761, 13.847], [6.646, 7.81, 14.185], [6.968, 14.267, 8.403], [10.437, 9.645, 6.561], [3.71, 7.673, 2.705], [1.148, 4.727, 0.304], [0.289, 14.149, 10.713], [12.681, 9.651, 13.044], [3.62, 6.348, 7.897], [12.135, 1.014, 10.022], [6.587, 0.669, 13.878], [12.542, 5.875, 10.301], [4.205, 0.467, 2.743], [6.663, 8.064, 4.942], [9.311, 1.174, 10.626], [2.219, 4.364, 4.582], [3.138, 0.667, 8.127], [1.582, 3.824, 11.131], [14.224, 12.423, 2.222], [5.463, 4.32, 0.942], [11.287, 6.866, 1.41], [1.697, 7.688, 10.944], [8.126, 11.532, 12.714], [8.363, 4.354, 12.463], [9.556, 4.707, 3.725], [10.817, 10.88, 9.161], [0.361, 9.554, 5.272], [3.243, 11.485, 4.48], [11.785, 12.059, 5.703], [10.405, 14.163, 1.952], [0.353, 2.956, 7.649], [8.96, 10.52, 2.072], [0.087, 1.625, 2.307], [4.266, 12.774, 11.401], [9.783, 1.679, 6.161], [6.25, 9.663, 8.51], [5.146, 11.489, 0.814], [0.46, 11.336, 13.29], [9.825, 7.845, 11.162]], "Se": [[7.763, 5.603, 0.668], [6.675, 13.794, 11.205], [14.471, 3.12, 5.088], [13.082, 10.415, 3.67], [5.769, 10.425, 12.699], [12.5, 13.291, 12.033], [9.0, 3.63, 9.943], [13.259, 3.278, 0.881], [12.676, 14.393, 3.292], [3.831, 1.496, 5.175], [0.489, 0.055, 0.202], [3.102, 0.604, 10.752], [7.573, 12.72, 0.509], [8.386, 10.277, 9.992], [1.147, 11.697, 10.829], [6.332, 9.21, 2.13], [11.101, 5.892, 12.489], [2.243, 2.829, 13.431], [10.498, 2.233, 3.741], [4.154, 8.633, 5.271], [0.251, 5.654, 12.391], [10.515, 6.787, 8.847], [7.364, 0.621, 5.62], [2.565, 3.212, 2.221], [5.378, 12.731, 3.442], [13.02, 2.548, 11.984]], "Te": [[8.938, 4.399, 6.499], [2.31, 10.406, 2.04], [11.378, 11.792, 0.732], [1.351, 13.678, 4.254], [9.235, 9.057, 14.063], [12.162, 3.247, 8.148], [4.543, 12.827, 7.77], [3.984, 5.421, 10.589], [10.071, 8.331, 3.519], [7.335, 10.802, 6.18], [9.444, 1.502, 13.444], [7.181, 6.774, 11.31], [13.003, 8.236, 6.874], [5.724, 3.185, 12.647], [13.731, 8.036, 0.561], [2.784, 8.97, 8.482], [14.101, 11.104, 7.618], [9.304, 12.76, 4.161], [2.369, 9.246, 13.263], [0.352, 13.911, 7.81], [13.545, 8.654, 10.523], [12.252, 5.603, 3.778], [5.364, 5.441, 3.801], [3.779, 13.841, 14.043], [5.664, 2.287, 8.75], [1.036, 6.716, 3.444], [0.741, 5.741, 8.017], [3.755, 6.383, 14.418], [6.8, 1.545, 2.135], [6.873, 7.018, 7.705], [10.4, 13.401, 8.032]]}}, "structure_relaxed_by_dft": {"cubic_cell_side_angstrom": 14.766, "positions_angstrom": {"Sb": [[6.23, 2.803, 5.257], [12.711, 0.656, 14.084], [6.813, 7.89, 14.672], [7.031, 0.152, 8.264], [10.561, 9.787, 6.728], [3.714, 7.832, 2.81], [1.399, 4.875, 0.253], [0.327, 14.315, 10.855], [12.936, 9.837, 13.247], [3.598, 6.405, 7.985], [12.345, 1.076, 10.233], [6.704, 0.634, 13.907], [12.711, 6.128, 10.391], [4.173, 0.581, 2.681], [6.711, 8.154, 5.17], [9.453, 1.206, 10.763], [2.236, 4.393, 4.603], [3.258, 0.789, 8.345], [1.642, 3.882, 11.305], [14.492, 12.504, 2.226], [5.476, 4.31, 1.039], [11.508, 6.891, 1.341], [1.688, 7.79, 11.081], [8.29, 11.71, 12.978], [8.521, 4.446, 12.667], [10.331, 3.811, 3.336], [10.87, 11.131, 9.302], [0.284, 9.824, 5.519], [3.36, 11.784, 4.468], [11.826, 12.229, 5.807], [10.553, 14.186, 2.138], [0.273, 3.199, 7.808], [9.158, 10.467, 2.079], [14.437, 1.681, 2.399], [4.448, 12.91, 11.548], [9.814, 2.336, 6.905], [6.207, 9.73, 8.794], [5.269, 11.649, 0.726], [0.571, 11.52, 13.469], [9.904, 7.997, 11.292]], "Se": [[7.794, 5.571, 0.827], [6.944, 13.909, 11.628], [14.652, 3.189, 5.261], [13.301, 10.633, 3.789], [5.97, 10.525, 12.957], [12.776, 13.398, 11.749], [9.039, 3.676, 10.14], [12.566, 2.811, 0.986], [12.868, 14.317, 3.383], [3.933, 1.49, 5.112], [0.401, 0.24, 0.346], [3.458, 0.617, 10.917], [7.651, 12.861, 0.59], [8.436, 10.568, 10.181], [1.401, 11.941, 11.047], [6.52, 9.367, 2.244], [11.257, 6.078, 12.56], [2.324, 2.867, 13.574], [11.228, 1.83, 4.785], [4.205, 8.779, 5.281], [0.303, 5.745, 12.511], [10.638, 6.925, 8.959], [7.825, 0.622, 5.813], [2.387, 3.166, 2.263], [5.408, 13.03, 3.323], [13.077, 2.518, 12.312]], "Te": [[9.001, 4.772, 5.754], [2.347, 10.504, 2.181], [11.453, 11.99, 0.64], [1.398, 13.913, 4.162], [9.397, 9.048, 14.257], [12.302, 3.542, 8.488], [4.788, 13.243, 7.684], [3.968, 5.558, 10.723], [10.378, 8.318, 3.515], [7.174, 10.851, 6.407], [9.502, 1.435, 13.598], [7.314, 6.855, 11.602], [13.065, 8.369, 6.926], [5.898, 3.226, 12.802], [13.959, 8.118, 0.49], [2.902, 9.071, 8.556], [14.263, 11.429, 7.812], [9.361, 12.644, 4.228], [2.357, 9.338, 13.469], [0.352, 14.135, 7.952], [13.761, 8.94, 10.702], [12.64, 5.406, 3.524], [5.269, 5.484, 3.84], [3.732, 13.792, 14.122], [5.633, 2.705, 8.289], [1.117, 6.81, 3.535], [0.671, 5.999, 8.119], [3.758, 6.448, 14.608], [6.805, 1.764, 2.329], [6.754, 7.085, 7.91], [10.371, 13.602, 8.059]]}}, "run_times": ["melt and quench on a learned NEP in LAMMPS, and an anneal on PET-MAD-S 1.6, 6 runs (97 to 103 atoms): 929 to 1,324 s each on 4 vCPUs (AMD EPYC).", "r²SCAN+rVV10 relaxation in VASP, 5 runs (97 to 103 atoms): 851 to 2,120 s each on 16 vCPUs (AMD EPYC, Intel Xeon).", "r²SCAN response to a field in VASP, with no result: 8,933 s on 16 vCPUs (AMD EPYC).", "r²SCAN+rVV10 elastic constants in VASP, 5 runs (97 to 103 atoms): 1,105 to 1,609 s each on 16 vCPUs (AMD EPYC).", "HSE06 levels in VASP, 4 runs (97 to 103 atoms): 206 to 473 s each on 16 vCPUs (AMD EPYC).", "r²SCAN optical spectrum in VASP, 4 runs (97 to 103 atoms): 622 to 1,466 s each on 16 vCPUs (AMD EPYC).", "r²SCAN response to a field in VASP, 3 runs (97 to 103 atoms): 1,177 to 12,314 s each on 16 vCPUs (AMD EPYC, Intel Xeon).", "r²SCAN+rVV10 force constants in VASP (97 atoms): 454 s on 16 vCPUs (Intel Xeon)."]}